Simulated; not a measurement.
{"formula": "KAg2AsO4", "space_group": "I-42m", "property": "orbital make-up of the electronic states", "method": {"name": "r²SCAN, with Löwdin's projections of the states", "program": "our DFT code", "known_error": "In our tests on 61 crystals, our DFT code and VASP agreed within 0.05 eV on a centre and 1 point on a share nine times in ten, but another choice of orbitals often changes a share by 10 to 60% of itself, and typically moves a centre by 0.1 eV, or by 0.3 for an early metal's d and 0.7 for a metal's p."}, "notes": ["Our DFT code projects the states on free atoms' orbitals, made orthogonal by Löwdin's method, and our own script averages over energy, so counts and shares are approximate.", "A shell's centre is the mean energy of the middle 80% of its filled states, over all its element's atoms, and its marks are the means around their 10% and 90% points. Its count includes its share of the bonds, so a formally empty shell has one too.", "What a shell has below the lowest energy that is counted, as in the 2s bands of N, O and F, is left out, so its count can be short.", "Energies are from the valence-band top, and states are counted down to −12 eV, or −17 for K 3p and As 4s. A shell may have gaps between its marks, so its centre is a mean and needn't be a level. Weight in a distant band can pull a mark far out, and the centre too.", "The shares of the highest filled and the lowest empty state are means over any states that are degenerate with them. Those within 0.3 eV can differ, since a flatter band nearby can outweigh that state.", "The remaining notes are on the crystal's structure and ground state.", "r²SCAN puts Cu's and Ag's filled d levels too high, so such a compound's gap is typically 0.8 to 1.5 eV too narrow, and can close."], "caution": "Some of these results are doubtful; see the notes after them.", "values": {"filled_shells": {"K 3p": {"electrons_per_atom": 6.0, "centre_eV": -13.01, "lower_mark_eV": -13.0, "upper_mark_eV": -13.0}, "Ag 4d": {"electrons_per_atom": 9.9, "centre_eV": -2.33, "lower_mark_eV": -4.1, "upper_mark_eV": -1.1}, "As 4s": {"electrons_per_atom": 0.5, "centre_eV": -9.54, "lower_mark_eV": -9.6, "upper_mark_eV": -8.8}, "As 4p": {"electrons_per_atom": 1.2, "centre_eV": -6.01, "lower_mark_eV": -6.5, "upper_mark_eV": -3.3}, "O 2p": {"electrons_per_atom": 5.0, "centre_eV": -3.88, "lower_mark_eV": -6.7, "upper_mark_eV": -1.4}}, "shares_within_0.3_eV_of_the_valence_band_top_percent": {"Ag 4d": 51, "O 2p": 47, "As 4p": 1, "the rest": 2}, "shares_within_0.3_eV_of_the_conduction_band_bottom_percent": {"O 2p": 7, "As 4s": 4, "Ag 4d": 3, "the rest": 86}, "shares_of_the_highest_filled_state_percent": {"O 2p": 50, "Ag 4d": 49, "the rest": 1}, "shares_of_the_lowest_empty_state_percent": {"As 4s": 4, "Ag 4d": 3, "O 2p": 2, "the rest": 90}}, "structure": {"cell": {"a": 5.936, "c": 6.942}, "sites": [["K", "2a", 0, 0, 0], ["Ag", "4d", 0, 0.5, 0.25], ["As", "2b", 0, 0, 0.5], ["O", "8i", 0.1668, 0.1668, 0.6394]], "relaxed_in": "r²SCAN", "starting_structure": "a measured one from the Crystallography Open Database"}, "ground_state": {"method": "r²SCAN", "program": "our DFT code", "energy_above_hull_meV_per_atom": 0, "magnetic_order": "none"}, "notes_on_the_results": {"notes": ["The highest energy at which K 3p holds most of the states is −12.90 eV, and the next band begins 3.20 eV above that.", "The rest of the states lies in shells that aren't named, such as most elements' outer s, or in no orbital, as between the atoms. At the conduction-band bottom it is so large that the named shells are a poor description. Most metals' empty p shells aren't projected on, so their neighbours' counts and shares take in part of that weight."]}, "run_times": {"this_property": ["Our DFT code, r²SCAN single point with density of states (8 atoms, 7×7×7 k-mesh, 13×13×13 k-mesh for the density of states): 13 s on 16 vCPUs (AMD EPYC)."]}}